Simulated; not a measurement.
{"formula": "Ga5As3S3", "space_group": "Pmm2", "property": "point defect", "of": {"defect": "O on As's site", "site": ["As", "1c", 0.5, 0, 0.2597]}, "method": {"name": "HSE06 supercell at one k-point, with the atoms held where r²SCAN left them after a search in PBEsol, and corrected for its size", "program": "VASP 6.6.1, with our DFT code for the band gap and the permittivities, and pydefect 0.10.1 for the correction"}, "notes": ["Only the nearest neighbours are listed, so longer bonds may be left out.", "The remaining notes are on the crystal's structure and ground state.", "The gap in r²SCAN is typically 20 to 30% too narrow, by our tests."], "structure": {"cell": {"a": 3.884, "b": 11.606, "c": 5.577}, "sites": [["Ga", "1a", 0, 0, 0], ["Ga", "2g", 0, 0.3454, 0.0274], ["Ga", "2h", 0.5, 0.1748, 0.5042], ["As", "1c", 0.5, 0, 0.2597], ["As", "2g", 0, 0.1767, 0.7627], ["S", "1b", 0, 0.5, 0.7964], ["S", "2h", 0.5, 0.3401, 0.2738]], "relaxed_in": "r²SCAN", "starting_structure": "a calculated one, made by putting other elements into a structure from the Materials Project or the Crystallography Open Database and relaxing it with the learned potential PET-OMat"}, "values": {"host_band_gap_eV": 1.71, "stable_charges": [1, -1], "transition_levels": [{"charges": "+1/-1", "above_valence_band_eV": 1.04, "below_conduction_band_eV": 0.67}]}, "ground_state": {"method": "r²SCAN", "program": "our DFT code", "energy_above_hull_meV_per_atom": 20, "magnetic_order": "none"}, "notes_on_the_results": {"notes": ["Charges from +1 to −1 were calculated, in a supercell of 55 atoms whose images lie 9.6 Å apart. There, at one mean-value k-point, away from Γ, VASP relaxed 13 defect structures with PBEsol, and then, with r²SCAN, the best at each charge that the defect held. A relaxation stops, often at its first step in the second functional, once it is predicted to gain under 4 meV more in the first or 8 meV in the second, and that gain is counted. One that runs out of steps may have up to 50 meV left. The size correction (after Kumagai and Oba) uses a static permittivity of 10.2 to 12.7 by axis. Of two sites it is on the one that is lowest at a charge of +1, by 0.10 eV in PBEsol. Its other charges were started only there, and on another site its levels may differ.", "VASP then ran HSE06 on four of the defect's structures and on the perfect cell, with the atoms held. Those are the states that were stable in r²SCAN or might become so, and the hybrid hasn't tested any other charge. The valence-band top is the perfect cell's highest level, moved by r²SCAN's step from its k-point to the true top, and the gap of 1.7 eV is HSE06's by our DFT code.", "As the Fermi level rises through the gap, the defect's charge goes from +1 to −1. (+1/−1) lies 1.04 eV above the valence-band top and 0.67 eV below the conduction-band bottom. It takes more than one electron at once (negative U), and there the charge 0 lies 0.16 eV higher.", "Counting from the valence-band top, the study from r²SCAN's energies, in the same gap, has (+1/−1) at 0.89 eV.", "At a charge of +1, it has 3 Ga at 1.99 Å, where As had 4 Ga at 2.43 Å (of which 1 Ga is now 3.58 Å away), and lies 0.5 Å off the site. At a charge of −1, it has 3 Ga at 1.92 to 2.03 Å, where As had 4 Ga at 2.43 Å (of which 1 Ga is now 3.07 Å away), and lies 0.8 Å off the site, and one Ga atom has moved 1.0 Å towards the defect's site."], "on_the_method": {"known_error": "Twenty donors' levels were 0.13 eV from measured ones on average, but the eight deeper than 0.1 eV were 0.3 off and the worst 1.2."}}, "run_times": {"this_property": ["Our DFT code, r²SCAN single point (11 atoms, 32 k-points): 12 s on 4 vCPUs (Intel Xeon).", "Our DFT code, HSE06 single point with band energies (11 atoms, 64 k-points, bands at 4 k-points): 1.8 min on 16 vCPUs (AMD EPYC).", "Our DFT code, r²SCAN single point with band energies (11 atoms, 72 k-points, bands at 4 k-points): 20 s on 4 vCPUs (Intel Xeon).", "Our DFT code, r²SCAN DFPT Γ-point phonons, permittivity and Born charges with their ground state (11 atoms, 100 k-points, further k-points of its own for the field's response): 2.2 min on 16 vCPUs (Intel Xeon).", "pydefect, finite-size charge corrections, 17 runs: 2 to 3 s each on 4 vCPUs (AMD EPYC), summing to 38 s.", "Its runs, timed or not, include those on the perfect crystal, and the semilocal search for the defect's structures."]}}